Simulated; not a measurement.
{"formula": "Ba2GdInSe5", "space_group": "Cmc2_1", "property": "relaxed structure and ground state", "method": {"name": "AM05", "program": "VASP 6.6.1", "in_general": "The crystal is relaxed with density functional theory in VASP, a plane-wave PAW code, using AM05, a GGA functional, with spin. DFT starts from a learned potential's guess (PET-MAD or PET-OMat) where that lies near the starting structure, and from the starting structure too where the guess goes far. A few collinear magnetic orders are tried wherever a moment survives, and the relaxation keeps the starting symmetry unless such an order lowers it. All this is at 0 K, for perfectly ordered crystals, without zero-point energy, spin–orbit coupling, a Hubbard U or long-range dispersion forces. VASP gives the energies, forces and stresses, and our own optimiser moves the atoms and the cell, with the stress corrected for the finite cutoff."}, "caution": "Some of these results are doubtful; see the notes after them.", "values": {"volume_Å3_per_atom": 29.66, "density_g_per_cm3": 5.86, "formation_energy_eV_per_atom": -1.633, "band_gap_eV": 1.13, "least_direct_gap_eV": 1.13, "magnetic_order": "antiferromagnetic", "net_spin_moment_μB_per_formula_unit": 0.0, "largest_atomic_spin_moment_μB": 6.88}, "structure": {"cell": {"a": 4.272, "b": 18.867, "c": 13.249}, "sites": [["Ba", "4a", 0, 0.1179, 0], ["Ba", "4a", 0, 0.1309, 0.3668], ["Gd", "4a", 0, 0.21, 0.664], ["In", "4a", 0, 0.4461, 0.2437], ["Se", "4a", 0, 0.0497, 0.6291], ["Se", "4a", 0, 0.2915, 0.0226], ["Se", "4a", 0, 0.3127, 0.3142], ["Se", "4a", 0, 0.3562, 0.6807], ["Se", "4a", 0, 0.4957, 0.9155]], "relaxed_in": "AM05", "starting_structure": "a measured one from the Crystallography Open Database", "before_relaxation": {"space_group": "Cmc2_1", "cell": {"a": 4.269, "b": 18.79, "c": 13.269}, "sites": [["Ba", "4a", 0, 0.1166, 0], ["Ba", "4a", 0, 0.1319, 0.3678], ["Gd", "4a", 0, 0.2109, 0.664], ["In", "4a", 0, 0.4485, 0.2447], ["Se", "4a", 0, 0.0491, 0.6321], ["Se", "4a", 0, 0.2909, 0.0217], ["Se", "4a", 0, 0.3138, 0.314], ["Se", "4a", 0, 0.3581, 0.6814], ["Se", "4a", 0, 0.495, 0.9157]]}}, "measured": ["Measured at 153 K: a = 4.269 Å, b = 18.790 Å and c = 13.269 Å (Yin et al., Inorganic Chemistry, 2012; COD 4329521). The relaxed volume is 0.3% larger. In the measured cell, the relaxed fractional coordinates put every atom within 0.05 Å of its measured place."], "notes_on_the_results": {"notes": ["Relaxed Ba₂GdInSe₅: space group Cmc2_1, 18 atoms in the primitive cell, 29.66 Å³ per atom, 5.86 g/cm³", "Neighbours: Ba1 and Ba2 have 8 Se at 3.25 to 3.80 Å. Gd has 6 Se at 2.77 to 3.06 Å [GdSe₆ octahedron, uneven bonds, angles 84 to 98°]. In has 4 Se (1 at 2.53, 2 at 2.62 and 1 at 2.69 Å) [InSe₄, with angles of 95, 103, 109 and 121°]. Se1 has 2 In at 2.62 Å (109° apart), 1 Gd at 3.06 Å and 2 Ba at 3.60 and 3.80 Å. Se2 has 2 Gd at 2.84 Å (98° apart) and 3 Ba (1 at 3.29 and 2 at 3.31 Å). Se3 has 1 In at 2.69 Å, 2 Gd at 2.95 Å and 3 Ba (1 at 3.50 and 2 at 3.51 Å). Se4 has 1 Gd at 2.77 Å and 4 Ba (2 at 3.25 and 2 at 3.27 Å). Se5 has 1 In at 2.53 Å and 4 Ba (2 at 3.27 and 2 at 3.34 Å). The shortest Gd–In distance is 3.79 Å.", "Formation energy: −1.633 eV per atom, from bcc Ba (space group Im-3m), hcp Gd (space group P6_3/mmc, antiferromagnetic in AM05, unlike the real metal), tetragonal In (space group I4/mmm) and trigonal Se (space group P3_121).", "Magnetism: undecided, since the lowest states are too close to rank with confidence. One has a net moment of 7.0 μB per formula unit, and the results here are for another, which is antiferromagnetic, with no net moment. Spins are parallel out to 4.27 Å, and opposed in all of the Gd–Gd pairs at 7.12 Å and in none at 8.54 Å. The spins form alternating (001) layers, 6.6 Å apart. The moments within atomic spheres, whose radii are about 0.4 of each atom's shortest bond and so grow with it, are Gd ±6.88 μB.", "No state is clearly lower than this one, of those found from seven collinear starts. On the structure relaxed from parallel spins, rougher runs with fewer k-points give the states these energies in meV per Gd, by the share of Gd–Gd pairs that are opposed: all at 4.27 Å, half at 7.12 Å and half at 9.67 Å, −2.6; none at 4.27 Å, half at 7.12 Å and all at 9.67 Å, −0.5; none at 4.27 Å, all at 7.12 Å and all at 9.67 Å, −0.4; this order (none at 4.27 Å, all at 7.12 Å and none at 9.67 Å), −0.4; parallel, 0. With the full k-points, and relaxed only where that promised a gain, this state lies 0.2 meV per Gd below parallel spins. Relaxing this order promised next to no gain, so its structure is the one to which the parallel start relaxed. The gap depends on the order: in AM05 and on the same k-points, the other state, with a net moment of 7.0 μB per formula unit, has a gap that is 0.06 eV narrower. The list leaves out further states, from −0.2 up.", "Band gap (AM05): 1.13 eV, direct, at Γ."]}, "run_times": {"this_calculation": ["VASP, AM05 single point, 15 runs (spin-polarised): from 84 s (18 atoms, 10 k-points, light settings) to 35 min (36 atoms, 40 k-points) on 32 vCPUs, summing to 1.9 h.", "The learned potential PET-OMat, finite-difference Hessian to precondition DFT's relaxation (18 atoms): 9 s on 4 vCPUs (AMD EPYC).", "VASP, AM05 relaxation (18 atoms, 10 k-points, spin-polarised, 3 steps): 7.0 min on 32 vCPUs (Intel Xeon).", "VASP, AM05 single point with band energies (18 atoms, 80 k-points, bands at 82 k-points, spin-polarised): 28 min on 32 vCPUs (AMD EPYC).", "Together these used 78 vCPU-hours."]}}